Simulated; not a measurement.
{"property": "adsorption energy", "adsorbate": "NF3", "adsorbate_name": "nitrogen trifluoride", "adsorbate_formula": "F3N", "surface": "bare bixbyite Y₂O₃(111)", "series": ["Adsorption of fluorinating gases on bare bixbyite Y₂O₃(111), changing the gas", "Adsorption of the compounds MF3 on bare bixbyite Y₂O₃(111), changing the central atom M", "Adsorption of NF3 on bare oxides, changing the oxide", "Adsorption of NF3 on bixbyite Y₂O₃(111), changing how the surface is ended"], "definition": "The energy of the slab with one adsorbate, less those of the relaxed clean slab and the free adsorbate, so that a negative one means binding. It has no zero-point, thermal or spin–orbit term.", "method": "Plane-wave PAW DFT, with a dipole correction and Gaussian smearing of 0.01 eV, extrapolated to none. r²SCAN+rVV10 relaxed the slabs at a cutoff of 570 eV with the Γ point. rev-vdW-DF2, RPBE-D3, HSE06-D3 and ωB97M-V are self-consistent single points on those structures, at 510 eV (570 for ωB97M-V). D3 is the dftd3 library's, with zero damping for RPBE and Becke–Johnson damping for HSE06. The free adsorbate is in a box, at Γ. The DFT code's cutoffs are the middle of a smooth edge, and its single points have its search for lower electronic states. The slab's runs have no spin, and that with the adsorbate was tested for a magnetic state.", "slab": "The slab was cut from the bulk crystal, with 3 trilayers, of which the lowest is held. Its back is bare and relaxed. Its cell has 72 O and 48 Y, and one adsorbate on one side, which is 0.52 per nm².", "search": "The learned potential PET-MAD with D3 and another learned potential proposed poses from 208 starts and 48 further moves. DFT took a few steps in 11 trials, and went on to relax 5. The search was for the whole molecule, and didn't look for its reactions, whose products may lie much lower. Starts were put in contact, so a barrier may lie between the gas and a structure here.", "known_errors": "Against 25 measured energies of small molecules on bare MgO, TiO₂ and ZnO, r²SCAN+rVV10 passed our check. It missed them by 0.12 eV on average (20% of their mean), always binding too strongly, and changes between like cases by 0.08 eV (23%). The other methods' errors in the energies were 9% in rev-vdW-DF2, 17% in RPBE-D3, 24% in HSE06-D3 and 19% in ωB97M-V. None of those adsorbates had F, so this case counts as unchecked. In 76 adsorptions of molecules on silicon and, less often, its oxide and nitride, mostly weak ones, the mean differences from our values corrected to CCSD(T) were 8% (0.05 eV) for r²SCAN+rVV10, 10% for rev-vdW-DF2, 12% for ωB97M-V, 15% for RPBE-D3 and 17% for HSE06-D3. In 70 random cases, two searches that were at least as thorough as this one differed by over 0.05 eV in five (by up to 1.2 eV, or about 50%), and in a sixth only one of them found a minimum with the molecule whole. So a lower structure is missed in a few per cent or more. In 25 cases, 1.3 to 2 times the area moved the energy by 0.02 eV on average (1%), and 0.19 at most. In 27 cases on nine crystalline faces, a slab half as thick again moved it by 0.01 eV on average (1%) and 0.08 at most, but on rutile TiO₂(110) the thickness moved it by up to 0.3 eV (12%).", "adsorption_energy_eV": {"r²SCAN+rVV10": -0.51, "rev-vdW-DF2": -0.37, "RPBE-D3": -0.21, "HSE06-D3": -0.37, "ωB97M-V": -0.47}, "agreement": "The 5 functionals agree on the sign. They span 0.30 eV, or 59% of r²SCAN+rVV10's value.", "lower_product_from_another_start": {"about": "So in r²SCAN+rVV10 the whole adsorbate is at best metastable. The barrier to this wasn't calculated and may be high, and other products may lie lower.", "binding": "It is split into FNO (with O from the slab, bonded to the surface's Y) and 2 × F (bonded to the surface's Y). Within the adsorbate 2 F–N bonds opened. Within the slab 3 Y–O bonds opened.", "energy_from_the_same_zero_eV": {"r²SCAN+rVV10": -6.41, "rev-vdW-DF2": -6.14, "RPBE-D3": -6.01, "HSE06-D3": -6.02, "ωB97M-V": -6.41}}, "in_r²SCAN+rVV10": {"geometry": {"about": "A bond here is a distance within 0.4 Å of the sum of two covalent radii, or 0.3 Å with H.", "binding": "Its N is bonded to 1 Y of the surface; 2 of its F are each bonded to 1 Y of the surface.", "bonds_to_the_surface": {"adsorbate N (which had bonds to 3 F) to surface Y (which had bonds to 5 O)": {"ang": [2.83], "bond_index_ICOBI": [0.12]}, "adsorbate F (which had bonds to 1 N) to surface Y (which had bonds to 5 O)": {"ang": [2.82, 2.86], "bond_index_ICOBI": [0.08, 0.07]}}, "height_of_its_lowest_F_over_the_outermost_O_ang": 1.29, "its_most_changed_bonds_free_and_adsorbed_ang": {"F–N": [[1.381, 1.34], [1.381, 1.414], [1.381, 1.39]]}, "angles_free_and_adsorbed_deg": {"at its bonded N": [[101.6, 101.6, 101.6], [101.1, 102.1, 102.6]]}, "largest_move_in_the_slab_but_for_H_ang": {"Y": 0.03}, "shortest_distance_to_its_periodic_images_ang": 12.81}, "parts_of_the_energy_eV": {"straining_the_slab": 0.01, "straining_the_adsorbate": 0.03, "joining_the_two_in_those_shapes": -0.55}, "rVV10's_term_within_the_whole_eV": -0.2, "bader_charges_e": {"net_on_the_adsorbate's_atoms": -0.04, "at_its_closest_bonds_before_and_after": {"adsorbate N (which had bonds to 3 F)": [0.88, 0.84], "adsorbate F (which had bonds to 1 N)": [-0.29, -0.32], "surface Y (which had bonds to 5 O)": [2.18, 2.18]}}, "dipole_of_the_free_adsorbate_debye": 0.22, "shift_of_the_vacuum_level_on_adsorption_eV": -0.13, "vibrations": {"about": "Harmonic and unscaled. The slab is fixed but for atoms bonded to the adsorbate (unless 6.5 or more times as heavy as their partner), so some modes are partly the slab's. The zero-point change is with all of it fixed. The adsorbed list has only modes with over 12% of their kinetic energy on the adsorbate. Modes against the surface are rough, and those under 100 cm⁻¹ aren't listed.", "free_per_cm": [1048, 856, 853, 647, 484, 484], "adsorbed_per_cm": [1065, 870, 780, 639, 481, 472, 119], "change_of_zero_point_energy_on_adsorption_eV": 0.02}, "other_relaxed_structures": [{"binding": "Its N is bonded to 1 Y of the surface; 1 of its F is bonded to 1 Y of the surface.", "closest_bonds": ["adsorbate N (which had bonds to 3 F) to surface Y (which had bonds to 5 O), 2.85 Å", "adsorbate F (which had bonds to 1 N) to surface Y (which had bonds to 5 O), 2.84 Å"], "energy_from_the_same_zero_eV": -0.46}, {"binding": "2 of its F are each bonded to 1 Y of the surface.", "closest_bonds": ["adsorbate F (which had bonds to 1 N) to surface Y (which had bonds to 5 O), 2.82 Å", "adsorbate F (which had bonds to 1 N) to surface Y (which had bonds to 5 O), 2.87 Å"], "energy_from_the_same_zero_eV": -0.43}], "structure": {"about": "In Å, from the slab's nearest atom, with z along the outward normal.", "cell_ang": [[14.966, 0.0, 0.0], [-7.483, 12.961, 0.0], [0.0, 0.0, 25.0]], "adsorbate": ["N -2.11 -1.93 2.33", "F -1.10 -0.95 2.42", "F -3.26 -1.14 2.33", "F -2.12 -2.45 3.57"], "nearest_atoms_of_the_slab": ["Y 0.00 0.00 0.00", "Y -1.98 -3.67 0.10", "Y -4.17 -0.22 -0.22", "O -5.89 -1.34 0.57", "O -3.82 -4.43 1.03", "O -3.50 -2.26 -0.78", "O -0.45 -2.14 -0.63", "O -2.19 0.79 -0.35", "O 1.91 -1.00 0.58", "O -0.04 -4.58 0.71", "O 0.16 2.08 0.57"]}}, "orbital_levels_from_the_vacuum_eV": {"about": "A thin slab's edges differ from a thick crystal's, and may be those of either face. An empty level within 1.2 eV of the vacuum is left out.", "r²SCAN+rVV10": {"clean_slab_over_the_whole_zone": {"highest_filled": -5.7, "lowest_empty": -2.19}, "free_adsorbate": {"highest_filled": -9.03}, "with_the_adsorbate_on_the_mesh": {"highest_filled": -5.57, "lowest_empty": -2.89, "shares_of_those_on_the_adsorbate": [0.0, 0.96]}}, "HSE06": {"clean_slab_over_the_whole_zone": {"highest_filled": -6.37, "lowest_empty": -1.99}, "free_adsorbate": {"highest_filled": -10.1}, "with_the_adsorbate_on_the_mesh": {"highest_filled": -6.24, "lowest_empty": -2.16, "shares_of_those_on_the_adsorbate": [0.0, 0.94]}}}, "runs_below": "They are those on the slab with its adsorbate, and any that ran out of memory. The references' had like inputs, and are left out with their warnings. The first steps were stopped after six on purpose, which the DFT code can call a failure.", "run_times": ["relaxations with a learned potential, and not DFT (124 atoms): 34 s on one shared H100.", "search for poses with the learned potential PET-MAD-S 1.6.0 and D3 (124 atoms): 1,120 s on 16 vCPUs (AMD EPYC).", "r²SCAN+rVV10 first steps from several poses in the DFT code, 4 runs (124 atoms): 201 to 682 s each on 8 vCPUs (AMD EPYC, Intel Xeon).", "r²SCAN+rVV10 relaxation, 3 runs (124 atoms): 92 to 616 s each on 8 vCPUs (AMD EPYC, Intel Xeon).", "r²SCAN+rVV10 forces at displaced structures, for vibrations, in the DFT code (124 atoms): 4,108 s on 8 vCPUs (Intel Xeon).", "run in the DFT code that needed more memory, 6 runs: 182 to 1,532 s each on 8 vCPUs (AMD EPYC, Intel Xeon).", "r²SCAN+rVV10 single point, 4 runs (124 atoms): 120 to 663 s each on 16 vCPUs (AMD EPYC, Intel Xeon).", "rev-vdW-DF2 and RPBE single points, 2 runs (124 atoms): 51 to 56 s each on 8 vCPUs (AMD EPYC).", "HSE06 single point, 2 runs (124 atoms): 804 to 1,112 s each on 8 vCPUs (AMD EPYC, Intel Xeon).", "ωB97M-V single point, 2 runs (124 atoms): 1,379 to 2,099 s each on 16 vCPUs (AMD EPYC, Intel Xeon)."]}